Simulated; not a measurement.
{"formula": "HgReO4", "space_group": "P2_1/c", "property": "large polarons", "method": {"name": "r²SCAN+rVV10, by Fröhlich's model and Feynman's solution of it, from the band masses, the Born charges and the vibrations at Γ, with the response to a field in r²SCAN", "program": "dft", "known_error": "In our tests on six simple semiconductors and halides, the electrons' coupling lay within 20% of the value that follows from measurements in five (listed by Devreese, arXiv:cond-mat/0004497) and was half of it in CuCl (whose measured phonon we took from memory), and holes, edges of d or f bands and compounds of Pb, Bi or Po weren't tested."}, "notes": ["Spin–orbit coupling is left out. Where an edge is made of the levels of Hg or Re, other than s levels, it can change that carrier's mass severalfold, and the other values change with the mass.", "Masses are in electron masses, at the polar phonons' energy from each band edge, and α is the Fröhlich coupling. The model leaves out short-range forces, which can trap a carrier whatever its α.", "Here k is in the reciprocal vectors of the cell that is given.", "The remaining notes are on the crystal's structure and ground state.", "The gap in r²SCAN+rVV10 is typically 20 to 30% too narrow, by our tests."], "caution": "Some of these results are doubtful; see the notes after them.", "values": {"electron_frohlich_coupling": 6.82, "electron_polaron_binding_meV": null, "electron_polaron_mass_m_e": null, "hole_frohlich_coupling": 7.93, "hole_polaron_binding_meV": null, "hole_polaron_mass_m_e": null, "mean_longitudinal_polar_phonon_meV": 23}, "structure": {"cell": {"a": 5.577, "b": 4.962, "c": 14.987, "beta": 108.65}, "sites": [["Hg", "4e", 0.1059, 0.1732, 0.0623], ["Re", "4e", 0.3595, 0.1482, 0.3438], ["O", "4e", 0.1662, 0.0702, 0.2318], ["O", "4e", 0.2319, 0.0198, 0.4259], ["O", "4e", 0.3369, 0.5196, 0.1388], ["O", "4e", 0.3884, 0.0083, 0.8591]], "relaxed_in": "r²SCAN+rVV10", "starting_structure": "a calculated one from the Materials Project"}, "ground_state": {"method": "r²SCAN+rVV10", "program": "dft", "energy_above_hull_meV_per_atom": 0, "magnetic_order": "none"}, "notes_on_the_results": {"notes": ["ε∞ is 4.03 and ε₀ is 8.66, and 1/ε∞ − 1/ε₀, as a mean over directions, is 0.133. The longitudinal polar modes that screen most lie between 9 and 120 meV. One mean stands for them only roughly.", "Electrons, at the zone-boundary point k = (0.5, 0.5, −0.5): the conductivity mass is 2.6, and α uses ⟨√m⟩² = 3.6, over 2 bands. Summed over the polar modes, α is 6.82, and with a mean phonon of 23 meV the length √(ħ/2mω) is 6.7 Å. The polaron is bound by 184 meV, and its mass is 260. With the band's anisotropy, the coupling is taken to add to the polaron's mass as α = 9.77 would in a round band. The bands' mixing, which is left out, would make the polaron heavier. By direction and band, the masses run from about 1.1 to 81 or more, so one mass stands for them only roughly. The polaron's binding and mass count as no value, since so strongly coupled a carrier may well trap itself and hop, which a large polaron's model doesn't describe.", "Holes, at a point near k = (0.49, 0.47, −0.89): the conductivity mass is 2.3, and α uses ⟨√m⟩² = 4.8, over 2 bands. Summed over the polar modes, α is 7.93, and with a mean phonon of 23 meV the length √(ħ/2mω) is 5.8 Å. The polaron is bound by 225 meV, and its mass is 76. The bands' mixing, which is left out, would make the polaron heavier. By direction and band, the masses run from about 1.0 to 86 or more, so one mass stands for them only roughly. The polaron's binding and mass count as no value, since so strongly coupled a carrier may well trap itself and hop, which a large polaron's model doesn't describe."]}, "run_times": {"this_property": ["r²SCAN+rVV10 finite-difference Γ-point phonons with their ground state (24 atoms, 36 k-points): 6.3 min on 16 vCPUs (Intel Xeon).", "r²SCAN DFPT permittivity and Born charges with their ground state (24 atoms, 36 k-points, further k-points of its own for the field's response): 5 s on one H100 GPU.", "r²SCAN+rVV10 single point with band energies, 2 runs (24 atoms, 24 k-points): 27 s (bands at 105 k-points) and 64 s (bands at 393 k-points) on 16 vCPUs (Intel Xeon).", "r²SCAN+rVV10 single point with band energies (24 atoms, 24 k-points, bands at 1 k-point): 22 s on 4 vCPUs (Intel Xeon).", "Together these used 2.1 vCPU-hours and 5 s of an H100."]}}